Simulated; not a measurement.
{"formula": "InUBr6", "space_group": "R-3", "property": "refractive index and optical absorption", "method": {"name": "r²SCAN+U by independent particles, moved to HSE06's gap, without excitons, local fields, phonons or spin–orbit coupling", "program": "dft", "known_error": "We have no test on magnets, and in our tests on 54 other crystals with direct gaps over 1.2 eV, it missed the refractive index measured below the gap by 3% on average."}, "notes": ["In a magnet one shift for all transitions is crude, and those within an ion's own shell, which colour many such crystals, are missing. With uranium, spin–orbit coupling could lower the edge by anything from almost nothing to about 1.2 eV, and no value from this spectrum is corrected for that. If p, d or f levels of uranium form a band edge, spin–orbit coupling mixes them, which can brighten a weak or forbidden transition, though not one that parity forbids. r²SCAN+U misplaces the f levels of uranium, so the transitions from or to them are unreliable.", "Spin–orbit coupling, which is left out, splits a partly filled f shell, and may change the gap and this spectrum markedly.", "The onsets share the error of HSE06's gap. We have no test on such magnets, and in our tests on four magnetic dioxides of actinides HSE06 missed the measured gap by 0.3 eV on average.", "The remaining notes are on the crystal's structure and ground state.", "The ground state's moments on uranium are the spins alone, without the orbital moments that spin–orbit coupling brings. The real moments on uranium, and their order, may be quite different, or they may vanish.", "In our tests on UO₂, CeO₂ and CeF₃, the gap in r²SCAN+U was about 1 to 3 eV too narrow (against the measured gaps in Chen and Kaltsoyannis, J. Phys. Chem. C 126, 11426, 2022; Lukens et al., Chemical Science, 2023; and Itoh et al., Journal of Luminescence, 2009).", "r²SCAN+U can choose the wrong magnetic order, or give one to a crystal that really has none."], "caution": "Some of these results are doubtful; see the notes after them.", "values": {"refractive_index_at_long_wavelengths": 2.19, "electronic_permittivity": 4.81, "refractive_index_at_589_nm": 1.42, "refractive_index_at_589_nm_by_polarisation": {"across c": 1.32, "along c": 1.62}, "birefringence_at_long_wavelengths": 0.044, "birefringence_at_589_nm": 0.405, "abbe_number": null, "onset_of_direct_absorption_at_1_per_μm_eV": 1.85, "onset_above_band_gap_eV": 0.11, "onset_of_direct_absorption_at_10_per_μm_eV": 1.88, "direct_absorption_at_589_nm_per_μm": 42, "efficiency_of_an_ideal_solar_cell_0.5_μm_thick_by_direct_absorption_percent": 21.7}, "structure": {"cell": {"a": 7.187, "c": 20.067}, "sites": [["In", "3a", 0, 0, 0], ["U", "3b", 0, 0, 0.5], ["Br", "18f", 0.0094, 0.3784, 0.0892]], "relaxed_in": "r²SCAN+U (U = 1 eV on uranium)", "starting_structure": "a calculated one from the Alexandria database"}, "ground_state": {"method": "r²SCAN+U", "program": "dft", "energy_above_hull_meV_per_atom": 175, "magnetic_order": "antiferromagnetic"}, "notes_on_the_results": {"notes": ["Every transition is moved up by 0.76 eV, which makes the least direct gap 1.85 eV, as in HSE06. The band gap in HSE06 is 1.75 eV, and without phonons nothing is absorbed between the two.", "The transition across r²SCAN+U's least direct gap is weak: its Kane energy 2|p|²/m is 0.44 eV, as a mean over polarisations (0.32 across c and 0.68 along c). That is summed over the 2 transitions within about 0.03 eV of the lowest. The first transition at that point whose mean Kane energy is 1 eV or more lies 2.62 eV higher. But absorption is strong just above that gap, so the transition across the least direct gap doesn't describe the edge.", "The polarisations' onsets lie close together: their spread, from where one reaches 1 per μm to where all do, is 0.04 eV.", "Up to 9 eV, the mean ε₂, smoothed by 0.1 eV, has 7 peaks, of which the lowest in energy and the most prominent are 6.1 at 2.0 eV, 2.8 at 3.0 eV, 4.3 at 5.3 eV and 5.3 at 6.3 eV.", "Light of 589 nm lies above the direct gap, so the index there is the real part of a complex one, which we haven't tested and which can change fast with the wavelength. The mean index doesn't rise from 656 nm to 486, where it is 3.21 and 2.29, so it has no Abbe number.", "Sunlight (AM1.5G) offers 21.1 mA/cm² above the band gap of 1.75 eV, of which a film 500 nm thick on a mirror, with no reflection at its front, absorbs 16.3 by direct transitions. With only the radiative loss of a perfect absorber with that gap, a film's efficiency would be 21.7%.", "The order of its spins splits polarisations that the given structure makes alike, so the spread of the onsets is unsure, and the birefringence may owe something to that order."]}, "run_times": {"this_property": ["HSE06 single point with band energies, 2 runs (16 atoms, 18 k-points, bands at 6 k-points, spin-polarised): 9.9 to 17 min each on 32 vCPUs (Intel Xeon).", "PBEsol+U single point, 2 runs (16 atoms, 4 k-points, spin-polarised): 20 to 75 s each on 4 vCPUs (Intel Xeon).", "PBEsol+U single point (16 atoms, 4 k-points, spin-polarised): 31 s on 16 vCPUs (AMD EPYC).", "PBEsol+U search for the lowest filling of the orbitals (16 atoms, 4 k-points, spin-polarised, light settings): 4.3 min on 4 vCPUs (Intel Xeon).", "r²SCAN+U single point with independent-particle optics, 2 runs (16 atoms, 100 k-points, spin-polarised): 3.6 min (1 k-point for the optics, 52 empty bands) and 1.8 h (125 empty bands, k·p interpolation between the k-points) on 16 vCPUs (Intel Xeon).", "Together these used 45 vCPU-hours."]}}